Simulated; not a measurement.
{"material": "amorphous SiO₂/largely crystalline HfO₂ with an oxide layer of 75% Ge and 25% Nb", "family": "dipole layers between amorphous silica and largely crystalline hafnia", "design": {"dopant": "Nb", "codopant": "Ge", "share": 75}, "added_cations_1e14_per_cm2": {"Ge": 5.44, "Nb": 1.81}, "method": "Learned potentials made this structure. NEP89 quenched the two films, and PET-MAD relaxed them, and then, with every mass set to 25 u, melted the middle of the stack at 5000 K, held it at 3200 K for 4.5 ps, cooled it to 1400 K in 9 ps and then to 100 K, and relaxed it. r²SCAN at 500 eV (PAW, Γ point, dipole correction) then relaxed it for up to 12 steps, towards 0.12 eV/Å. Atoms tagged 0 stayed where the potentials put them, and those tagged 2 moved as one body. The undoped stacks' and crystalline oxides' values were calculated beforehand in the DFT code, with the same PAW files. A threshold shift is the vacuum step of a blank, which is the same stack with a layer of HfO₂, less this stack's.", "check_against_measurements": "This method missed its check: for six elements, differences between mean shifts were 0.32 V off, where 0.25 was allowed and predicting no change gives 0.44. That supports a large change's direction, and not its size. The other quantities are unchecked. No measured shift was compared for Ge. No measured shift was compared for Nb.", "limits": "There is no silicon channel, gate metal or fixed charge, and the layer was put at the interface by hand. The potentials have no explicit long-range electrostatics. PET-MAD's energies favour large dipoles more than r²SCAN's do, so it probably exaggerates differences between layers. The slab's free faces can set its gap. The melt's height is fixed by an assumed volume for each oxide, which the added thickness mostly repeats.", "note": "This is one small glass. Its step scatters from glass to glass by 0.6 to 1.2 V, depending on the layer, so only the mean of many is a prediction. A state's shares are as the DFT code divides it among the atoms, and another division would give other shares.", "zero_of_the_shifts": "The blank only adds HfO₂ to HfO₂, which should shift nothing, yet its vacuum step lies 0.26 ± 0.05 V from that of the stack with no layer, for an unknown cause. So the zero of these shifts is unsure by about that much, and those from the blank were mostly more negative than the measured ones. This layer's mean shift is negative from the blank and positive from the stack with no layer, so the calculation doesn't show which way it moves a threshold.", "threshold_shift_of_all_cells_V": {"mean": -0.084, "standard_error": 0.078, "cells": 128, "mean_from_the_stack_with_no_layer": 0.18}, "r2SCAN": {"vacuum_step_hafnia_less_silica_eV": -2.364, "slab_gap_eV": 3.271, "highest_filled_state_shares": {"O": 0.95, "Si": 0.04, "Hf": 0.0, "Nb": 0.0, "Ge": 0.01}, "lowest_empty_state_shares": {"O": 0.41, "Si": 0.01, "Hf": 0.05, "Nb": 0.42, "Ge": 0.12}, "threshold_shift_V": 0.864, "largest_force_left_eV_per_angstrom": 0.07, "dopants": {"Ge": {"effective_coordination_number": 4.07, "oxygen_bond_angstrom": 1.766, "share_of_its_oxygens_on_Si": 0.4, "share_of_its_oxygens_on_Hf": 0.25}, "Nb": {"effective_coordination_number": 4.63, "oxygen_bond_angstrom": 1.935, "share_of_its_oxygens_on_Si": 0.18, "share_of_its_oxygens_on_Hf": 0.64}}, "Si_O_Si_bridges": 44, "oxygens_on_one_Si": 9, "O_O_bonds": 0}, "structure_from_the_learned_potentials": {"cell_angstrom": [10.5, 10.5, 29.0], "elements": "O Si O O O O Si O O O Si O O O Si O O Si O Si O Si O O O Si O Si Si O Si Si O O O O Si O O O O O Si O O O O O Si Si Si Si O O O O O O O O Si O O Si Si Si O O Si O Si O O Hf O Hf Hf Hf Hf O Hf O Hf Hf O O Hf O Hf O Hf O Hf O O Hf O O O Hf O Hf O O O O O O O O O O Hf O O O O O O O O O O O Hf Hf Hf O Hf O O Hf O O O O Hf O Hf O Hf O O O O O Nb O O O O O O O Ge Ge Nb Ge O O Ge O Ge Ge O O O O O", "tags": "0101000010011010010001010111010000100011110111101101010110111110100100111122112212211212121122221111122122211221212221111222122111121211122221211111111111111111111111111", "positions_angstrom": [[2.121, 7.28, 5.046], [6.616, 8.361, 9.719], [10.264, 1.556, 7.78], [9.571, 6.773, 18.343], [2.691, 8.242, 7.535], [8.355, 8.876, 6.6], [4.831, 10.38, 5.929], [0.05, 10.174, 5.82], [4.178, 0.032, 12.034], [6.27, 8.581, 8.168], [0.687, 0.964, 6.557], [1.809, 9.734, 11.17], [1.45, 2.587, 9.723], [10.127, 7.461, 5.417], [1.134, 8.568, 12.065], [0.096, 8.623, 7.832], [5.405, 4.219, 6.195], [5.131, 5.714, 9.986], [1.073, 3.748, 7.385], [0.381, 2.865, 8.54], [3.674, 9.359, 5.351], [9.326, 4.118, 10.946], [3.021, 3.514, 5.522], [8.191, 7.997, 9.92], [0.8, 4.905, 5.062], [6.335, 3.295, 11.69], [5.549, 3.573, 13.106], [3.44, 6.539, 15.284], [0.868, 6.426, 5.629], [5.693, 4.352, 10.643], [1.425, 3.586, 5.81], [3.498, 0.993, 8.152], [4.831, 1.484, 5.455], [4.603, 10.494, 7.522], [6.11, 1.718, 11.346], [6.742, 6.724, 6.438], [9.913, 8.779, 6.37], [4.023, 2.496, 7.754], [3.411, 0.703, 9.698], [1.27, 4.848, 10.6], [6.572, 10.048, 12.908], [9.173, 5.746, 11.067], [6.857, 8.356, 6.682], [3.607, 5.94, 10.369], [1.96, 7.161, 12.08], [9.63, 3.586, 9.426], [5.861, 7.094, 10.396], [1.055, 6.288, 7.248], [2.085, 6.221, 10.746], [8.844, 7.328, 11.251], [1.317, 7.613, 8.138], [7.406, 8.799, 13.476], [0.813, 2.128, 5.407], [10.136, 8.218, 11.595], [2.126, 0.716, 7.299], [3.964, 8.057, 15.774], [2.75, 4.129, 12.276], [6.137, 9.443, 5.686], [0.305, 1.429, 13.598], [1.431, 7.252, 9.667], [2.854, 0.476, 11.191], [10.484, 3.347, 11.986], [1.902, 6.924, 14.938], [5.452, 5.758, 6.809], [5.748, 0.168, 11.658], [3.242, 7.932, 6.017], [4.287, 6.706, 6.202], [6.166, 9.748, 10.404], [4.372, 2.923, 6.211], [5.309, 5.519, 8.415], [1.657, 3.296, 11.259], [7.767, 7.592, 12.464], [7.697, 1.947, 19.737], [7.902, 5.534, 18.485], [2.576, 3.371, 21.933], [4.326, 4.785, 22.419], [4.247, 5.762, 18.51], [9.601, 2.983, 19.874], [4.326, 10.032, 22.433], [6.08, 5.897, 22.139], [5.974, 8.543, 19.874], [9.574, 3.367, 21.937], [0.826, 4.782, 22.419], [2.635, 8.451, 19.83], [4.149, 5.87, 13.986], [2.575, 0.645, 22.137], [9.417, 8.21, 19.862], [4.324, 8.658, 23.905], [0.885, 0.498, 18.524], [7.822, 3.41, 23.892], [2.154, 3.548, 16.53], [3.686, 5.485, 16.492], [9.576, 2.116, 23.521], [2.575, 8.619, 21.949], [4.322, 3.413, 23.89], [0.827, 10.031, 22.433], [3.226, 3.31, 14.908], [5.816, 7.238, 17.632], [0.878, 1.922, 20.04], [0.833, 5.819, 18.753], [4.433, 2.017, 19.635], [7.828, 4.783, 22.423], [0.825, 6.217, 23.95], [7.838, 9.74, 20.299], [4.326, 0.974, 23.95], [6.073, 3.373, 21.935], [6.073, 8.62, 21.95], [0.718, 4.499, 20.293], [7.916, 4.479, 20.257], [0.826, 0.973, 23.951], [0.828, 3.411, 23.89], [0.108, 10.101, 15.983], [2.576, 7.364, 23.529], [4.262, 4.507, 20.302], [7.831, 6.217, 23.953], [9.576, 0.64, 22.142], [6.078, 0.645, 22.139], [0.767, 7.343, 20.148], [7.912, 4.67, 16.578], [7.985, 9.327, 16.681], [1.161, 9.89, 20.213], [9.577, 5.895, 22.135], [9.574, 8.616, 21.948], [4.326, 6.218, 23.948], [5.997, 3.167, 19.88], [7.824, 10.03, 22.435], [6.076, 2.121, 23.52], [2.547, 0.314, 15.192], [2.702, 2.941, 19.837], [9.712, 9.683, 18.531], [2.182, 1.972, 17.814], [2.577, 2.121, 23.519], [4.272, 9.676, 20.333], [2.574, 5.897, 22.134], [2.582, 4.384, 18.43], [9.555, 4.182, 18.287], [8.005, 0.362, 18.424], [7.826, 0.972, 23.954], [9.577, 7.363, 23.529], [0.826, 8.658, 23.905], [6.078, 7.366, 23.53], [4.45, 7.2, 19.918], [7.821, 8.657, 23.906], [6.002, 4.601, 18.443], [8.662, 2.908, 14.598], [0.081, 4.914, 13.987], [8.779, 3.045, 16.511], [0.888, 5.252, 16.706], [2.5, 6.948, 18.412], [1.064, 9.149, 13.583], [8.79, 9.448, 14.041], [7.581, 7.201, 19.753], [0.353, 2.895, 15.794], [6.256, 9.765, 18.285], [0.96, 0.124, 14.484], [0.416, 6.082, 15.231], [6.057, 8.735, 16.519], [3.269, 9.696, 16.305], [9.714, 1.675, 18.101], [7.947, 3.534, 11.609], [9.328, 8.945, 15.612], [7.486, 1.807, 16.966], [10.296, 3.112, 13.961], [3.945, 4.151, 13.539], [6.604, 8.192, 14.774], [9.645, 7.234, 15.547], [2.446, 9.626, 17.866], [2.25, 1.812, 11.835], [4.925, 10.236, 16.256]]}, "structure_after_r2SCAN": {"cell_angstrom": [10.5, 10.5, 29.0], "elements": "O Si O O O O Si O O O Si O O O Si O O Si O Si O Si O O O Si O Si Si O Si Si O O O O Si O O O O O Si O O O O O Si Si Si Si O O O O O O O O Si O O Si Si Si O O Si O Si O O Hf O Hf Hf Hf Hf O Hf O Hf Hf O O Hf O Hf O Hf O Hf O O Hf O O O Hf O Hf O O O O O O O O O O Hf O O O O O O O O O O O Hf Hf Hf O Hf O O Hf O O O O Hf O Hf O Hf O O O O O Nb O O O O O O O Ge Ge Nb Ge O O Ge O Ge Ge O O O O O", "tags": "0101000010011010010001010111010000100011110111101101010110111110100100111122112212211212121122221111122122211221212221111222122111121211122221211111111111111111111111111", "positions_angstrom": [[2.121, 7.28, 5.046], [6.668, 8.334, 9.707], [10.264, 1.556, 7.78], [9.82, 6.525, 18.406], [2.691, 8.242, 7.535], [8.355, 8.876, 6.6], [4.831, 10.38, 5.929], [0.05, 10.174, 5.82], [4.292, 0.026, 12.02], [6.27, 8.581, 8.168], [0.687, 0.964, 6.557], [1.891, 9.71, 11.279], [1.484, 2.583, 9.7], [10.127, 7.461, 5.417], [1.191, 8.511, 12.101], [0.096, 8.623, 7.832], [5.405, 4.219, 6.195], [5.163, 5.709, 9.986], [1.073, 3.748, 7.385], [0.381, 2.865, 8.54], [3.674, 9.359, 5.351], [9.41, 4.101, 10.989], [3.021, 3.514, 5.522], [8.24, 7.92, 9.886], [0.8, 4.905, 5.062], [6.422, 3.273, 11.674], [5.644, 3.47, 13.104], [3.629, 6.356, 15.334], [0.868, 6.426, 5.629], [5.76, 4.372, 10.678], [1.425, 3.586, 5.81], [3.498, 0.993, 8.152], [4.831, 1.484, 5.455], [4.603, 10.494, 7.522], [6.217, 1.702, 11.296], [6.742, 6.724, 6.438], [9.913, 8.779, 6.37], [4.023, 2.496, 7.754], [3.424, 0.65, 9.69], [1.291, 4.824, 10.635], [6.689, 10.061, 12.93], [9.252, 5.728, 11.124], [6.857, 8.356, 6.682], [3.631, 5.917, 10.349], [2.001, 7.101, 12.087], [9.661, 3.583, 9.456], [5.884, 7.093, 10.397], [1.055, 6.288, 7.248], [2.113, 6.198, 10.73], [8.905, 7.313, 11.24], [1.317, 7.613, 8.138], [7.504, 8.791, 13.482], [0.813, 2.128, 5.407], [10.192, 8.213, 11.595], [2.126, 0.716, 7.299], [4.168, 7.852, 15.86], [2.863, 4.096, 12.224], [6.137, 9.443, 5.686], [0.552, 1.298, 13.615], [1.442, 7.235, 9.668], [2.941, 0.444, 11.205], [10.569, 3.268, 12.008], [2.089, 6.769, 15.026], [5.452, 5.758, 6.809], [5.866, 0.16, 11.658], [3.242, 7.932, 6.017], [4.287, 6.706, 6.202], [6.298, 9.725, 10.425], [4.372, 2.923, 6.211], [5.309, 5.519, 8.415], [1.728, 3.263, 11.238], [7.827, 7.602, 12.444], [7.93, 1.697, 19.796], [8.148, 5.287, 18.534], [2.824, 3.082, 21.984], [4.574, 4.496, 22.47], [4.492, 5.518, 18.529], [9.838, 2.724, 19.917], [4.574, 9.743, 22.483], [6.328, 5.608, 22.19], [6.222, 8.288, 19.919], [9.823, 3.078, 21.988], [1.074, 4.493, 22.47], [2.873, 8.198, 19.88], [4.298, 5.736, 14.0], [2.824, 0.356, 22.187], [9.67, 7.962, 19.901], [4.573, 8.369, 23.955], [1.109, 0.255, 18.571], [8.07, 3.12, 23.943], [2.353, 3.335, 16.544], [3.897, 5.272, 16.515], [9.825, 1.827, 23.572], [2.823, 8.33, 22.0], [4.571, 3.124, 23.941], [1.075, 9.741, 22.483], [3.292, 3.18, 14.84], [6.046, 7.008, 17.641], [1.115, 1.655, 20.098], [1.083, 5.572, 18.81], [4.665, 1.782, 19.66], [8.076, 4.494, 22.473], [1.074, 5.928, 24.001], [8.085, 9.482, 20.354], [4.575, 0.685, 24.0], [6.321, 3.083, 21.986], [6.322, 8.331, 22.0], [0.978, 4.222, 20.337], [8.164, 4.225, 20.313], [1.075, 0.684, 24.002], [1.077, 3.122, 23.941], [0.259, 9.968, 16.022], [2.824, 7.075, 23.579], [4.494, 4.252, 20.348], [8.08, 5.927, 24.004], [9.824, 0.35, 22.192], [6.326, 0.356, 22.19], [1.011, 7.069, 20.212], [8.147, 4.456, 16.625], [8.192, 9.096, 16.722], [1.383, 9.614, 20.262], [9.826, 5.606, 22.186], [9.822, 8.327, 21.998], [4.574, 5.929, 23.999], [6.23, 2.916, 19.923], [8.073, 9.741, 22.485], [6.325, 1.832, 23.57], [2.744, 0.099, 15.241], [2.928, 2.701, 19.862], [9.946, 9.435, 18.575], [2.386, 1.752, 17.847], [2.825, 1.832, 23.569], [4.514, 9.409, 20.385], [2.823, 5.608, 22.185], [2.821, 4.15, 18.457], [9.783, 3.928, 18.334], [8.24, 0.119, 18.472], [8.075, 0.682, 24.005], [9.826, 7.074, 23.579], [1.074, 8.369, 23.955], [6.326, 7.077, 23.581], [4.707, 6.942, 19.945], [8.07, 8.368, 23.957], [6.246, 4.361, 18.501], [8.864, 2.696, 14.634], [0.265, 4.745, 14.053], [8.989, 2.819, 16.542], [1.095, 5.051, 16.75], [2.741, 6.707, 18.469], [1.126, 8.994, 13.658], [8.903, 9.376, 14.082], [7.823, 6.953, 19.797], [0.55, 2.696, 15.833], [6.495, 9.532, 18.352], [1.142, -0.016, 14.54], [0.61, 5.91, 15.29], [6.267, 8.54, 16.568], [3.468, 9.478, 16.35], [9.948, 1.426, 18.152], [8.028, 3.527, 11.646], [9.511, 8.786, 15.594], [7.708, 1.582, 17.038], [10.484, 2.955, 13.976], [4.036, 4.044, 13.499], [6.717, 8.137, 14.768], [9.838, 7.076, 15.554], [2.642, 9.381, 17.906], [2.346, 1.798, 11.807], [5.113, 10.043, 16.38]]}, "run_times": ["melt and quench of 2 cells with the learned potential PET-MAD, 64 runs (169 atoms): 3,325 to 6,371 s each on 4 vCPUs (AMD EPYC, Intel Xeon).", "r²SCAN relaxation, 128 runs (169 atoms): 109 to 1,990 s each on 16 vCPUs (AMD EPYC, Intel Xeon).", "HSE06 single point, 4 runs (169 atoms): 419 to 728 s each on 16 vCPUs (AMD EPYC, Intel Xeon)."]}